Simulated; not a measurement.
{"formula": "RbFeMo2O8", "space_group": "P-3", "property": "magnetocrystalline anisotropy and orbital moments", "method": {"name": "r²SCAN with spin–orbit coupling, in the projected form, by second variation", "program": "dft", "known_error": "On insulators with first-row d³ or high-spin d⁵ ions in our tests, it missed the measured anisotropy by up to 0.35 meV per magnetic atom. On eight of those in the DFT code, second variation missed by up to 0.13 meV, which was half of that crystal's measured value, and gave the wrong sign for one with a tiny anisotropy. r²SCAN has no unique form for spins that can tilt. On 60 random magnets with small cells, in the DFT code but with older PAW data and coarser k-meshes, the spin–orbit part in its multicollinear form, which we trust less, differed from the projected form's by a median of 21%, and had the other sign for 6. In the projected form, second variation came within 10% of self-consistent runs for 56 of the 58 of those that had both."}, "notes": ["These values belong to the calculated collinear order, which may well not be the real one, and another order would have others.", "The anisotropy is for 0 K, and includes the dipolar energy. We haven't tested the orbital moments against measurements.", "An element's sites are numbered as they come in the structure.", "The remaining notes are on the crystal's structure and ground state.", "In our tests on oxides, the gap in r²SCAN with a U missed measured ones by 0.5 eV on average, and was about as often too wide as too narrow.", "r²SCAN+U can choose the wrong magnetic order, or give one to a crystal that really has none."], "values": {"anisotropy_constant_MJ_per_m3": -0.16, "anisotropy_energy_meV_per_magnetic_atom": -0.2, "easy_plane_at_right_angles_to": "[−0.09 −0.11 1]", "direction_is_clear_of_the_known_error": false, "orbital_moments_μB": {"spins along [−0.09 −0.11 1]": {"Fe": 0.011}, "spins along [1 −0.07 0.01]": {"Fe": 0.011}}}, "structure": {"cell": {"a": 5.603, "c": 7.579}, "sites": [["Rb", "1a", 0, 0, 0], ["Fe", "1b", 0, 0, 0.5], ["Mo", "2d", "1/3", "2/3", 0.2726], ["O", "2d", "1/3", "2/3", 0.0454], ["O", "6g", 0.1014, 0.3242, 0.3443]], "relaxed_in": "r²SCAN+U (U = 2.5 eV on Fe and 2.7 eV on Mo)", "starting_structure": "a calculated one from the Materials Project"}, "measured": ["The measured direction of the moments is in the basal plane (quoted by Lee et al., Physical Review B, 2014).", "A measured direction is that of the real order, which may not be the calculated one, and can change with temperature."], "ground_state": {"method": "r²SCAN+U", "program": "dft", "energy_above_hull_meV_per_atom": 0, "magnetic_order": "antiferromagnetic"}, "notes_on_the_results": {"notes": ["In the calculated order, spins are opposed in 2/3 of the Fe–Fe pairs at 5.60 Å and in all at 7.58 Å. The real crystal's pattern can be another.", "Spin–orbit coupling is added to the collinear state by second variation. In r²SCAN the spin moments within atomic spheres are Fe ±3.95, O2 ±0.07 μB. This calculation leaves out the U, so its moments and gap differ from the ground state's. Without spin–orbit coupling, and on a rough k-mesh, the gap is about 2.2 eV.", "The spins come out lying in the plane at right angles to [−0.09 −0.11 1]. Along [−0.09 −0.11 1] they cost 0.204 meV per magnetic atom more, so K = −0.159 MJ/m³. In our tests on insulators semilocal functionals have missed by as much as this K, so which direction is easiest is in some doubt. The order has less symmetry than the crystal, and this is for the domain whose spins are reversed by the shortest step along [110] and kept by that along a.", "In meV per magnetic atom, the energy along [1 −0.07 0.01] less that along [−0.09 −0.11 1] is made of −0.193 from spin–orbit coupling in second variation and −0.011 from the dipolar fields between the atoms (without a sample's shape). Half the change in each element's spin–orbit energy is Rb +0.002, Fe −0.085, Mo −0.113, O +0.003. That splits what two elements cause together equally between them, and would add up to the first part if second order were exact.", "Orbital moments are means over a site's atoms, projected on orthogonalised (Löwdin) atomic orbitals, in second variation, and positive where parallel to the atom's spin.", "The dipolar part is summed over the spin density of the run without spin–orbit coupling. It leaves out each atom's field on itself, taking an atom to be all the points that lie nearest to it. With touching spheres as the atoms, it would be −0.012 meV per magnetic atom, in place of −0.011.", "In its projected form, r²SCAN sees the spin density only along the direction that is being tested, so a tilt of the spins away from that direction has no exchange field.", "The finest k-mesh has 192 points, with a smearing of 0.05 eV. The directions are compared by their free energies at that smearing. The PAW data and the cutoff, of 594 eV, are the defaults of the DFT code."]}, "run_times": {"this_property": ["r²SCAN single point (24 atoms, 24 k-points, spin-polarised): 25 s on 4 vCPUs (Intel Xeon).", "NumPy and SciPy, dipolar sum over the spin density: 18 s on 4 vCPUs (Intel Xeon).", "r²SCAN single point with force-theorem magnetic anisotropy, continued from the converged state, 2 runs (24 atoms, 24 k-points, spin-polarised): 2.4 min and 7.2 min (192-point k-mesh for the non-self-consistent bands) on 4 vCPUs (Intel Xeon).", "Together these used 41 vCPU-minutes."]}}